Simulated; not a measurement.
{"formula": "YCo3O6", "space_group": "C2/m", "property": "point defect", "of": {"defect": "C on O's site", "site": ["O", "4i", 0.2277, 0, 0.6907]}, "method": {"name": "HSE06 supercell at one k-point, with the atoms held where r²SCAN left them after a search in PBEsol, and corrected for its size", "program": "VASP 6.6.1, with our DFT code for the band gap and the permittivities, and pydefect 0.10.1 for the correction"}, "notes": ["Only the nearest neighbours are listed, so longer bonds may be left out. The host's Co may turn high-spin beside a defect, which wasn't sought, so lower states may have been missed.", "HSE06 may make the gap of a non-magnetic compound of Co far too wide, as it does pyrite's by over 1 eV, so levels may lie nearer one edge or both than is given.", "The remaining notes are on the crystal's structure and ground state.", "The gap in r²SCAN is typically 20 to 30% too narrow, by our tests."], "caution": "Some of these results are doubtful; see the notes after them.", "structure": {"cell": {"a": 4.881, "b": 8.448, "c": 5.452, "beta": 107.28}, "sites": [["Y", "2a", 0, 0, 0], ["Co", "2d", 0, 0.5, 0.5], ["Co", "4h", 0, 0.1682, 0.5], ["O", "4i", 0.2277, 0, 0.6907], ["O", "8j", 0.2319, 0.3345, 0.6928]], "relaxed_in": "r²SCAN", "starting_structure": "a guess, made by putting other elements into another crystal's structure, and relaxing or resizing it with learned potentials"}, "values": {"host_band_gap_eV": 4.17, "stable_charges": null, "transition_levels": [{"charges": "0/-2", "above_valence_band_eV": null, "below_conduction_band_eV": null}]}, "ground_state": {"method": "r²SCAN", "program": "our DFT code", "energy_above_hull_meV_per_atom": 5, "magnetic_order": "none"}, "notes_on_the_results": {"notes": ["Charges from 0 to −2 were calculated, in a supercell of 80 atoms whose images lie 9.8 Å apart. There, at one mean-value k-point, away from Γ, VASP relaxed ten defect structures with PBEsol, and then, with r²SCAN, the best at each charge that the defect held. A relaxation stops, often at its first step in the second functional, once it is predicted to gain under 4 meV more in the first or 8 meV in the second, and that gain is counted. One that runs out of steps may have up to 50 meV left. The size correction (after Kumagai and Oba) uses a static permittivity of 11.2 to 11.6 by axis. Of two sites it is on the one that is lowest at a charge of −2, by 0.13 eV in PBEsol. Its other charges were started only there, and on another site its levels may differ.", "VASP then ran HSE06 on two of the defect's structures and on the perfect cell, with the atoms held. Those are the states that were stable in r²SCAN or might become so, and the hybrid hasn't tested any other charge. The valence-band top is the perfect cell's highest level, moved by r²SCAN's step from its k-point to the true top, and the gap of 4.2 eV is HSE06's by our DFT code.", "As the Fermi level rises through the gap, the defect's charge seems to go from 0 to −2. (0/−2) isn't settled: at a charge of −1, not every starting structure settled in the search for a distortion that traps its hole. Whatever that state's energy, the charges 0 and −2 cross 2.85 eV above the valence-band top and 1.32 eV below the conduction-band bottom. The charge of 0 may not be stable at all, since the state at a charge of −1 may lie lower. No positive state was found to be stable in the gap.", "Counting from the valence-band top, the study from r²SCAN's energies, in the same gap, has (0/−2) unsettled at 3.06 eV. Not all of that study's levels are settled.", "At a charge of −2, it has 3 Co at 1.83 to 1.90 Å and 1 Y at 2.30 Å, where O had 3 Co at 1.91 Å and 1 Y at 2.28 Å. At a charge of 0, it has 3 Co at 1.76 to 1.79 Å and 1 Y at 2.59 Å, where O had 3 Co at 1.91 Å and 1 Y at 2.28 Å.", "No run was made at a positive charge, since the search stops where PBEsol shows no level of the defect's own for more holes, so such a state isn't ruled out. Not every starting structure settled in the search for a distortion that traps a hole at a charge of −2, so a lower state at a charge of −1 may have been missed."], "on_the_method": {"known_error": "Only two deep acceptors' levels were checked, which were 0.06 and 0.13 eV deeper than measured."}}, "run_times": {"this_property": ["Our DFT code, r²SCAN single point (10 atoms, 100 k-points): 6 s on 4 vCPUs (Intel Xeon).", "Our DFT code, HSE06 single point with band energies (10 atoms, 100 k-points, bands at 9 k-points): 79 s on 16 vCPUs (Intel Xeon).", "Our DFT code, r²SCAN single point with band energies (10 atoms, 180 k-points, bands at 4 k-points): 9 s on 4 vCPUs (Intel Xeon).", "Our DFT code, r²SCAN DFPT Γ-point phonons, permittivity and Born charges with their ground state (10 atoms, 180 k-points, further k-points of its own for the field's response): 33 s on 16 vCPUs (Intel Xeon).", "pydefect, finite-size charge corrections, 19 runs: 2 to 4 s each on 4 vCPUs (AMD EPYC), summing to 49 s.", "Its runs, timed or not, include those on the perfect crystal, and the semilocal search for the defect's structures."]}}